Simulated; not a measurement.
{"formula": "Pu(BH4)2", "space_group": "R-3m", "property": "magnetic ground state among collinear orders", "method": {"name": "r²SCAN", "program": "dft", "known_error": "On compounds of Ce, Yb and the actinides in our tests, it told rightly whether a magnet has a net moment or is an antiferromagnet in 29 of 41, and gave moments to 30 of 43 that have no magnetic order."}, "notes": ["The moments are spins alone, and a site's is that within a sphere whose radius is about 0.4 of its atom's shortest bond.", "The values with spin–orbit coupling rest on a further run, with no atom moved and the spins started along c. All the others leave it out. A small change in an actinide's spin doesn't show that the coupling matters little.", "A partly filled 5f shell has several states in r²SCAN, and a calculation can end in one that is up to 0.1 eV per atom above the lowest, with another gap and another ranking of the magnetic orders. In our tests, r²SCAN's volumes for metals with moments on plutonium ran from 6% too small to 10% too large.", "The moments on plutonium are the spins alone, without the orbital moment, which opposes the spin and is usually as large or larger. The real moments on plutonium, and their order, may be quite different, and in many such metals they vanish. With five 5f electrons plutonium's real moment is about 1 μB at most, and with six it is zero, so a larger spin here doesn't mean a larger real moment.", "r²SCAN can give a metal moments that are too large, or that the real one lacks, and can choose the wrong order."], "caution": "Some of these results are doubtful; see the notes after them.", "structure": {"cell": {"a": 4.56, "c": 15.386}, "sites": [["Pu", "3a", 0, 0, 0], ["B", "6c", 0, 0, 0.2344], ["H", "6c", 0, 0, 0.1562], ["H", "18h", 0.1481, 0.8519, 0.2597]], "relaxed_in": "r²SCAN", "starting_structure": "a calculated one from the Alexandria database"}, "values": {"magnetic_order": "ferromagnetic", "kind_of_order_is_decided_in_this_method": false, "net_moment_μB_per_formula_unit": 6.0, "magnetisation_T": 0.76, "site_moments_μB": {"Pu": 5.02}, "with_spin_orbit": {"sizes_of_spin_moments_μB": {"Pu": 4.84}, "net_spin_moment_μB_per_formula_unit": 5.87}, "without_it_on_the_same_k_points": {"sizes_of_spin_moments_μB": {"Pu": 5.02}, "net_spin_moment_μB_per_formula_unit": 6.0}, "list_of_orders": [{"order": "parallel spins", "energy_meV_per_magnetic_atom": 0}, {"order": "spins opposed in none of the Pu–Pu pairs at 4.56 Å and all at 5.76 Å", "energy_meV_per_magnetic_atom": 3.8}, {"order": "spins opposed in 1/3 of the Pu–Pu pairs at 4.56 Å and 1/6 at 5.76 Å", "energy_meV_per_magnetic_atom": 10.0}, {"order": "spins opposed in 2/3 of the Pu–Pu pairs at 4.56 Å and 1/3 at 5.76 Å", "energy_meV_per_magnetic_atom": 20}]}, "ground_state": {"method": "r²SCAN", "program": "dft", "energy_above_hull_meV_per_atom": 48}, "notes_on_the_results": {"notes": ["By their coarse meshes of k-points, the list's energies can be several meV off.", "The magnetic order is undecided, since the lowest states are too close to rank with confidence. One of them has opposed spins and no net moment, and the values are for another.", "This is the lowest state found from five collinear starts. The list's distances and energies, per Pu, are from rougher runs with fewer k-points, on the structure relaxed from parallel spins. With the full k-points, and relaxed only where that promised a gain, the best other state lies 3.8 meV per Pu higher. The gap depends on the order: in r²SCAN and on the same k-points, another state, with opposed spins and no net moment, has a gap of 0.31 eV. The list leaves out further states, from +22 up.", "It is a half-metal, with its gap in the minority spin. DFT can miss strong correlation in the 5f bands of plutonium, so the real states at the Fermi level may be quite different.", "The ground state's bands, in r²SCAN, touch or overlap only slightly, and that functional can close a real gap.", "Spin–orbit coupling takes the ground state's density of states at the Fermi level from 0.02 to 0.12 per eV per atom."]}}